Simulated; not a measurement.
{"formula": "Rb2YIO6", "space_group": "R-3m", "property": "spin–orbit splittings at the band edges", "method": {"name": "r²SCAN with spin–orbit coupling", "program": "dft", "known_error": "In our tests on 11 semiconductors with no atom heavier than tellurium, r²SCAN's split-off energies were typically 5% under the measured ones (in Carrier and Wei, arXiv:cond-mat/0403409), while its gaps are usually too narrow, and its spin splittings have had only one test against measurement (Sakano et al., arXiv:1205.3005)."}, "notes": ["The bands, and so the gap, were made self-consistent with spin–orbit coupling, with no atom moved.", "The crystal has an inversion, which with time reversal keeps every level twofold, so no band's spins are split.", "The remaining notes are on the crystal's structure and ground state.", "The gap in r²SCAN is typically 20 to 30% too narrow, by our tests."], "caution": "The crystal's structure or ground state is in some doubt; see the notes after the results.", "values": {"r²SCAN_gap_without_the_coupling_eV": 2.79, "r²SCAN_gap_with_the_coupling_eV": 2.8, "valence_top_at": "Γ", "conduction_bottom_at": "Γ", "valence_spin_splitting_meV": 0, "valence_spin_splitting_coefficient_α_eV_Å": 0, "conduction_spin_splitting_meV": 0, "conduction_spin_splitting_coefficient_α_eV_Å": 0}, "structure": {"cell": {"a": 6.14, "c": 29.706}, "sites": [["Rb", "6c", 0, 0, 0.1326], ["Rb", "6c", 0, 0, 0.2704], ["Y", "6c", 0, 0, 0.4002], ["I", "3a", 0, 0, 0], ["I", "3b", 0, 0, 0.5], ["O", "18h", 0.1402, 0.8598, 0.4609], ["O", "18h", 0.1455, 0.8545, 0.0362]], "relaxed_in": "r²SCAN", "starting_structure": "a calculated one from the Alexandria database"}, "ground_state": {"method": "r²SCAN", "program": "dft", "energy_above_hull_meV_per_atom": 27, "magnetic_order": "none"}, "notes_on_the_results": {"notes": ["Without the coupling, neither edge is a threefold level that lies clear of the other bands, so no split-off energy is given.", "The remaining notes are on the crystal's structure and ground state.", "The crystal lies 27 meV per atom above another structure of this formula, one from our own calculations in space group Fm-3m."]}, "run_times": {"this_property": ["r²SCAN+SOC single point with band energies (20 atoms, 32 k-points, with a search for the band edges over many further k-points): 15 s on 16 vCPUs (Intel Xeon)."]}}